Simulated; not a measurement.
{"formula": "SrCaCu4Ge2", "space_group": "P-6m2", "property": "plasma frequency and Fermi velocity", "method": {"name": "r²SCAN", "program": "The DFT code and BoltzTraP2 26.3.1", "known_error": "In our tests on 28 metals, its plasma frequencies missed the measured ones by 13% in the median and were mostly too high, most of all in the magnets Fe and FeSn, at 1.7 and 2.6 times the measured."}, "notes": ["BoltzTraP2 interpolated the bands from 120 irreducible k-points. The sums over the Fermi surface are at 300 K, without spin–orbit coupling. The plasma frequency is Drude's, unscreened. All electrons are taken to have one mean free path λ, which isn't calculated. Correlations that make electrons heavier are left out."], "structure": {"cell": {"a": 4.182, "c": 10.226}, "sites": [["Sr", "1a", 0, 0, 0], ["Ca", "1d", "1/3", "2/3", 0.5], ["Cu", "2g", 0, 0, 0.3045], ["Cu", "2h", "1/3", "2/3", 0.2191], ["Ge", "2i", "2/3", "1/3", 0.2537]], "relaxed_in": "r²SCAN", "starting_structure": "a calculated one from the Open Quantum Materials Database"}, "values": {"plasma_frequency_eV": 4.71, "rms_fermi_velocity_1e5_m_per_s": 7.47, "resistivity_times_mean_free_path_1e-16_ohm_m2": 17.6, "lowest_plasma_frequency_eV": 2.56, "highest_plasma_frequency_eV": 5.48, "resistivity_times_mean_free_path_along_best_axis_1e-16_ohm_m2": 13.6, "resistivity_times_mean_free_path_along_worst_axis_1e-16_ohm_m2": 43.9}, "ground_state": {"method": "r²SCAN", "program": "dft", "energy_above_hull_meV_per_atom": 76, "magnetic_order": "none"}, "notes_on_the_results": {"notes": ["The plasma frequency is 5.48 eV in the ab plane and 2.56 along c, with a root mean square of 4.71. On their own k-mesh, these sums have 0.29 states per eV and atom at the Fermi level.", "The resistivity times λ is 13.6 × 10⁻¹⁶ Ω m² in the ab plane and 43.9 along c, with a harmonic mean of 17.6."]}, "run_times": {"this_property": ["r²SCAN single point with band energies, 2 runs (8 atoms, 400 k-points): 26 s (bands at 48 k-points) and 36 s (bands at 120 k-points) on 4 vCPUs (AMD EPYC).", "r²SCAN single point with band energies (8 atoms, 400 k-points, bands at 320 k-points): 23 s on 16 vCPUs (AMD EPYC).", "BoltzTraP2, band interpolation and Boltzmann transport, 2 runs (8 atoms, 6 bands): 12 s (120 irreducible k-points) and 14 s (48 irreducible k-points) on 4 vCPUs (AMD EPYC).", "Together these used 12 vCPU-minutes."]}}